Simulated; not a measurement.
{"material": "amorphous Nd₀.₈Ti₀.₂O₁.₆ on Si", "family": "amorphous insulators on silicon, germanium and other cubic channels", "design": {"channel": "Si", "host": "Nd", "guest": "Ti", "share": 0.2, "nitrogen": 0}, "what": "one periodic stack of amorphous Nd₀.₈Ti₀.₂O₁.₆ and Si(001), with two interfaces", "formula": "Nd32Ti8O80Si88", "method": "A stack is periodic, with two abrupt interfaces on Si(001), and has no native oxide, interlayer, hydrogen or fixed charge. The insulator has just enough extra anions to take the electrons of the faces' cut bonds. The insulator was melted and quenched between the faces by the learned potential PET-MAD, with every mass set to 25 u, under restraints that keep the channel whole, its back bonds free of anions, the anions apart and the film unpolarised. Then r²SCAN relaxed it for up to about eight steps at one k-point, with the channel's inner planes held, and lined up the two sides by the potentials at their atoms. The insulator's edges are medians over 6 cells of the glass alone, which PET-MAD quenched and r²SCAN relaxed. They are from PBE0 with 1/ε∞ of exact exchange, in one snapshot of PET-MAD's zero-point and 300 K vibrations. The channel's edges are HSE06's at r²SCAN's lattice, with the valence edge raised as spin–orbit coupling raises r²SCAN's. The code is our DFT code, but for the channel's lattice and spin–orbit shift and the glass's ε∞, which are VASP's.", "check_against_measurements": {"summary": "This method failed its check, against internal photoemission from one group on 12 channels and photoemission from seven groups on silicon. Between channels, a change in the insulator's conduction edge over the channel's valence edge was 0.68 eV off (root mean square), where 0.5 was allowed and predicting no change gives 0.70. A change of insulator was 0.69 eV off for electrons, against 0.64, and 0.87 for holes, against 0.92. Without silica, both were about twice as far off as predicting no change. Against internal photoemission, the conduction edges of insulators other than silica lay 0.5 eV too low on silicon, on average, and 0.5 eV too high on germanium. Barriers for holes were 0.7 eV too high on average, and Al₂O₃'s and HfO₂'s on silicon 0.9 to 2.3 eV too high. Nine of the alloy channels weren't compared, SiGe among them. The channel's gap, which the barrier for electrons subtracts, is unchecked, as are the density, the permittivity and the bonds.", "properties": {}}, "known_limit": "Where our DFT code holds a lanthanide's 4f shell in the core, it uses pslibrary's PAW files with an added f projector. That projector was set by agreement with VASP, so a repeat in VASP isn't wholly independent.", "caveats": ["The potential feels no long-range field, and it sets where the ions near the interface end up, and so the interface's dipole. Melting eight pairs again in r²SCAN moved their mean barriers by up to 0.7 eV, and the standard errors leave that out.", "A stack has a gap if r²SCAN gives it over 0.3 eV at its one k-point. The others are averaged in, and the mean is unsound if they are the majority.", "The learned potential treated Nd as La. DFT has Nd with its 4f shell in the core, so the edges leave out any 4f levels.", "By our own rule, a cell is partly crystallised if its cations' strongest Bragg peak is over half a perfect crystal's. Glassy ones have 0.15 to 0.4 of it, and some lie between.", "The hybrid's gaps of these glasses can miss those of real films by about 2 eV either way. Silica's is 9.9 eV against a measured 8.9 (Afanas'ev and Stesmans, 2000)."], "this_stack": {"electron_barrier_ev": 1.534, "hole_barrier_ev": 2.511, "r2scan_gap_at_one_k_point_ev": 1.261}, "mean_of_all_stacks": {"electron_barrier_ev": 1.681, "hole_barrier_ev": 2.363, "percent_with_a_gap": 100.0}, "partly_crystallised": false, "strongest_bragg_peak_of_the_cations": 0.285, "mean_atom_of_the_channel_faces": {"bonds_to_insulator_anions": 2.0, "bonds_to_insulator_cations": 0.0, "bonds_along_the_face": 0.0, "share_with_under_four_bonds": 0.0}, "largest_force_left_ev_angstrom": 0.417, "quench_ps": 13.8, "structure_from_learned_potential": {"lattice_angstrom": [[10.88, 0.0, 0.0], [0.0, 10.88, 0.0], [0.0, 0.0, 31.451]], "sites_fractional": [["Si", 0.0274, 0.0141, 0.4316], ["Si", 0.2399, 0.2285, 0.433], ["Si", 0.0122, 0.5219, 0.4362], ["Si", 0.2276, 0.729, 0.4373], ["Si", 0.5222, 0.0211, 0.4275], ["Si", 0.7263, 0.2324, 0.4353], ["Si", 0.5309, 0.5116, 0.4329], ["Si", 0.7406, 0.7235, 0.433], ["Si", 0.125, 0.3767, 0.3941], ["Si", 0.377, 0.1266, 0.3869], ["Si", 0.1298, 0.8692, 0.3895], ["Si", 0.3762, 0.6226, 0.3948], ["Si", 0.6306, 0.3726, 0.388], ["Si", 0.8754, 0.1249, 0.3932], ["Si", 0.6317, 0.8707, 0.3906], ["Si", 0.8781, 0.6213, 0.3881], ["Si", 0.9998, 0.2521, 0.3486], ["Si", 0.2507, 0.9981, 0.3457], ["Si", 0.0001, 0.7506, 0.3458], ["Si", 0.2518, 0.4991, 0.3487], ["Si", 0.501, 0.2528, 0.345], ["Si", 0.754, 0.9992, 0.3473], ["Si", 0.4981, 0.7491, 0.3482], ["Si", 0.7526, 0.4988, 0.345], ["Si", 0.125, 0.125, 0.3027], ["Si", 0.375, 0.375, 0.3027], ["Si", 0.125, 0.625, 0.3027], ["Si", 0.375, 0.875, 0.3027], ["Si", 0.625, 0.125, 0.3027], ["Si", 0.875, 0.375, 0.3027], ["Si", 0.625, 0.625, 0.3027], ["Si", 0.875, 0.875, 0.3027], ["Si", 0.0, 0.0, 0.2594], ["Si", 0.25, 0.25, 0.2594], ["Si", 0.0, 0.5, 0.2594], ["Si", 0.25, 0.75, 0.2594], ["Si", 0.5, 0.0, 0.2594], ["Si", 0.75, 0.25, 0.2594], ["Si", 0.5, 0.5, 0.2594], ["Si", 0.75, 0.75, 0.2594], ["Si", 0.125, 0.375, 0.2162], ["Si", 0.375, 0.125, 0.2162], ["Si", 0.125, 0.875, 0.2162], ["Si", 0.375, 0.625, 0.2162], ["Si", 0.625, 0.375, 0.2162], ["Si", 0.875, 0.125, 0.2162], ["Si", 0.625, 0.875, 0.2162], ["Si", 0.875, 0.625, 0.2162], ["Si", 0.0, 0.25, 0.173], ["Si", 0.25, 0.0, 0.173], ["Si", 0.0, 0.75, 0.173], ["Si", 0.25, 0.5, 0.173], ["Si", 0.5, 0.25, 0.173], ["Si", 0.75, 0.0, 0.173], ["Si", 0.5, 0.75, 0.173], ["Si", 0.75, 0.5, 0.173], ["Si", 0.125, 0.125, 0.1297], ["Si", 0.375, 0.375, 0.1297], ["Si", 0.125, 0.625, 0.1297], ["Si", 0.375, 0.875, 0.1297], ["Si", 0.625, 0.125, 0.1297], ["Si", 0.875, 0.375, 0.1297], ["Si", 0.625, 0.625, 0.1297], ["Si", 0.875, 0.875, 0.1297], ["Si", 0.0005, 0.9996, 0.0878], ["Si", 0.2459, 0.2549, 0.0871], ["Si", 0.9994, 0.5019, 0.0837], ["Si", 0.2532, 0.7484, 0.0854], ["Si", 0.4985, 0.0006, 0.0856], ["Si", 0.7478, 0.2537, 0.0853], ["Si", 0.5027, 0.5005, 0.0838], ["Si", 0.7524, 0.7481, 0.0852], ["Si", 0.1292, 0.3809, 0.0401], ["Si", 0.3695, 0.129, 0.0451], ["Si", 0.1267, 0.8762, 0.0444], ["Si", 0.3806, 0.632, 0.0393], ["Si", 0.6282, 0.3746, 0.0377], ["Si", 0.8787, 0.128, 0.0454], ["Si", 0.6252, 0.875, 0.0426], ["Si", 0.8773, 0.6264, 0.0379], ["Si", 0.02, 0.2328, 0.0011], ["Si", 0.2288, 0.0219, 0.0024], ["Si", 0.9887, 0.7791, 0.9979], ["Si", 0.2773, 0.4854, 0.997], ["Si", 0.4726, 0.2634, 0.9997], ["Si", 0.7693, 0.986, 0.0035], ["Si", 0.5295, 0.7382, 0.9947], ["Si", 0.7337, 0.5224, 0.992], ["O", 0.7539, 0.6298, 0.8447], ["Nd", 0.8754, 0.1016, 0.5303], ["O", 0.3064, 0.454, 0.5516], ["Nd", 0.3804, 0.8984, 0.8036], ["O", 0.6677, 0.0268, 0.5353], ["O", 0.6461, 0.3192, 0.5733], ["O", 0.5131, 0.0083, 0.6677], ["O", 0.8785, 0.4055, 0.5655], ["O", 0.0828, 0.1752, 0.546], ["O", 0.1098, 0.6274, 0.7335], ["O", 0.1847, 0.8683, 0.5602], ["O", 0.2487, 0.5401, 0.9495], ["O", 0.2282, 0.3008, 0.92], ["O", 0.2821, 0.9716, 0.9576], ["Nd", 0.1044, 0.8432, 0.7284], ["O", 0.114, 0.1153, 0.988], ["O", 0.0797, 0.403, 0.625], ["Nd", 0.0981, 0.3993, 0.544], ["O", 0.8361, 0.7018, 0.6694], ["Nd", 0.1767, 0.4696, 0.6931], ["O", 0.4623, 0.3982, 0.8932], ["O", 0.6733, 0.2498, 0.6589], ["O", 0.1933, 0.7914, 0.7985], ["O", 0.1066, 0.1042, 0.8788], ["O", 0.3291, 0.9051, 0.7272], ["Nd", 0.2152, 0.2388, 0.7861], ["Nd", 0.05, 0.1836, 0.6491], ["O", 0.5141, 0.8, 0.5482], ["O", 0.847, 0.177, 0.8854], ["Ti", 0.1913, 0.8653, 0.6181], ["O", 0.657, 0.8692, 0.613], ["O", 0.6755, 0.3672, 0.8442], ["Nd", 0.9446, 0.0417, 0.9268], ["O", 0.6314, 0.632, 0.9827], ["O", 0.2822, 0.9047, 0.8718], ["O", 0.9532, 0.4852, 0.4819], ["Ti", 0.7867, 0.3214, 0.605], ["O", 0.4299, 0.2434, 0.6277], ["O", 0.789, 0.4479, 0.6453], ["Nd", 0.9506, 0.583, 0.62], ["O", 0.2108, 0.0165, 0.6423], ["O", 0.9569, 0.0184, 0.6909], ["O", 0.0596, 0.7905, 0.6424], ["O", 0.3884, 0.5036, 0.688], ["O", 0.8072, 0.7523, 0.4774], ["O", 0.4597, 0.9628, 0.4701], ["Ti", 0.7165, 0.6313, 0.7027], ["Nd", 0.1794, 0.5787, 0.8078], ["Nd", 0.332, 0.1177, 0.899], ["O", 0.9579, 0.2631, 0.9558], ["O", 0.0859, 0.6151, 0.5589], ["Nd", 0.2181, 0.039, 0.5166], ["O", 0.9985, 0.5375, 0.8558], ["O", 0.6395, 0.6134, 0.4467], ["O", 0.5571, 0.8115, 0.8391], ["O", 0.4588, 0.2775, 0.7451], ["O", 0.7783, 0.4851, 0.9441], ["O", 0.2784, 0.4418, 0.7593], ["Nd", 0.5868, 0.0979, 0.61], ["O", 0.5126, 0.4439, 0.4787], ["Nd", 0.0694, 0.929, 0.8356], ["O", 0.912, 0.2852, 0.6968], ["Nd", 0.6755, 0.271, 0.9141], ["Nd", 0.8347, 0.4496, 0.8027], ["O", 0.5971, 0.6506, 0.6432], ["Ti", 0.7527, 0.3362, 0.6994], ["O", 0.3188, 0.7562, 0.6228], ["O", 0.9387, 0.8743, 0.7778], ["O", 0.6184, 0.128, 0.4441], ["O", 0.0469, 0.7512, 0.9507], ["O", 0.4991, 0.5425, 0.7839], ["O", 0.8577, 0.8712, 0.8821], ["Nd", 0.4685, 0.81, 0.6784], ["Nd", 0.8592, 0.9003, 0.6378], ["O", 0.1115, 0.0501, 0.7782], ["Nd", 0.4426, 0.3165, 0.5315], ["Nd", 0.7449, 0.8046, 0.7911], ["Nd", 0.8848, 0.6519, 0.9006], ["O", 0.1385, 0.1159, 0.4432], ["O", 0.1825, 0.2506, 0.704], ["Nd", 0.9028, 0.1152, 0.7569], ["O", 0.4915, 0.7945, 0.9482], ["O", 0.632, 0.76, 0.7253], ["Nd", 0.0338, 0.3101, 0.8812], ["O", 0.9998, 0.2971, 0.8022], ["O", 0.6274, 0.4706, 0.7064], ["Ti", 0.5267, 0.9535, 0.5245], ["O", 0.3832, 0.3814, 0.9898], ["O", 0.7938, 0.6691, 0.5701], ["O", 0.742, 0.2863, 0.7559], ["O", 0.2898, 0.2523, 0.4814], ["Nd", 0.6354, 0.9208, 0.8969], ["O", 0.5595, 0.5642, 0.5651], ["O", 0.8045, 0.6008, 0.7505], ["Nd", 0.3627, 0.1343, 0.6896], ["Nd", 0.5296, 0.4421, 0.6353], ["Ti", 0.6356, 0.7113, 0.5885], ["Nd", 0.3231, 0.6734, 0.5496], ["Nd", 0.979, 0.7713, 0.5224], ["O", 0.502, 0.1952, 0.9556], ["Nd", 0.2788, 0.7633, 0.9259], ["O", 0.4232, 0.0666, 0.5496], ["O", 0.372, 0.1114, 0.8174], ["O", 0.8465, 0.1624, 0.6046], ["Ti", 0.4462, 0.4459, 0.7412], ["O", 0.0, 0.9689, 0.4806], ["O", 0.9214, 0.9258, 0.5673], ["Nd", 0.7367, 0.4925, 0.5153], ["O", 0.7318, 0.0412, 0.9568], ["O", 0.7127, 0.0273, 0.7866], ["O", 0.8779, 0.8831, 0.9873], ["O", 0.7674, 0.2837, 0.4814], ["Nd", 0.5463, 0.5684, 0.8526], ["O", 0.1156, 0.6292, 0.4484], ["O", 0.567, 0.1033, 0.8773], ["O", 0.2269, 0.3896, 0.8457], ["Nd", 0.5884, 0.1907, 0.8049], ["O", 0.3224, 0.6086, 0.8714], ["O", 0.2613, 0.7824, 0.4837], ["Ti", 0.3049, 0.4373, 0.8977]]}, "structure_after_r2scan": {"lattice_angstrom": [[10.88, 0.0, 0.0], [0.0, 10.88, 0.0], [0.0, 0.0, 31.451]], "sites_fractional": [["Si", 0.0232, 0.0154, 0.4359], ["Si", 0.2382, 0.2259, 0.4356], ["Si", 0.0108, 0.519, 0.4366], ["Si", 0.2281, 0.7222, 0.4397], ["Si", 0.5234, 0.0202, 0.4272], ["Si", 0.7279, 0.2295, 0.4345], ["Si", 0.5307, 0.5087, 0.4346], ["Si", 0.7424, 0.7225, 0.4339], ["Si", 0.1248, 0.3734, 0.395], ["Si", 0.3756, 0.1265, 0.3882], ["Si", 0.1275, 0.8681, 0.3935], ["Si", 0.3756, 0.6202, 0.3957], ["Si", 0.629, 0.3716, 0.3885], ["Si", 0.8773, 0.1233, 0.3933], ["Si", 0.6319, 0.8688, 0.391], ["Si", 0.8783, 0.621, 0.3884], ["Si", 0.0005, 0.2509, 0.3484], ["Si", 0.2481, 0.9965, 0.3471], ["Si", 0.0013, 0.7514, 0.3466], ["Si", 0.2513, 0.4975, 0.349], ["Si", 0.4996, 0.2514, 0.3452], ["Si", 0.7537, 0.9981, 0.3473], ["Si", 0.498, 0.7474, 0.3484], ["Si", 0.7518, 0.4984, 0.3453], ["Si", 0.125, 0.125, 0.3027], ["Si", 0.375, 0.375, 0.3027], ["Si", 0.125, 0.625, 0.3027], ["Si", 0.375, 0.875, 0.3027], ["Si", 0.625, 0.125, 0.3027], ["Si", 0.875, 0.375, 0.3027], ["Si", 0.625, 0.625, 0.3027], ["Si", 0.875, 0.875, 0.3027], ["Si", 0.0, 0.0, 0.2594], ["Si", 0.25, 0.25, 0.2594], ["Si", 0.0, 0.5, 0.2594], ["Si", 0.25, 0.75, 0.2594], ["Si", 0.5, 0.0, 0.2594], ["Si", 0.75, 0.25, 0.2594], ["Si", 0.5, 0.5, 0.2594], ["Si", 0.75, 0.75, 0.2594], ["Si", 0.125, 0.375, 0.2162], ["Si", 0.375, 0.125, 0.2162], ["Si", 0.125, 0.875, 0.2162], ["Si", 0.375, 0.625, 0.2162], ["Si", 0.625, 0.375, 0.2162], ["Si", 0.875, 0.125, 0.2162], ["Si", 0.625, 0.875, 0.2162], ["Si", 0.875, 0.625, 0.2162], ["Si", 0.0, 0.25, 0.173], ["Si", 0.25, 0.0, 0.173], ["Si", 0.0, 0.75, 0.173], ["Si", 0.25, 0.5, 0.173], ["Si", 0.5, 0.25, 0.173], ["Si", 0.75, 0.0, 0.173], ["Si", 0.5, 0.75, 0.173], ["Si", 0.75, 0.5, 0.173], ["Si", 0.125, 0.125, 0.1297], ["Si", 0.375, 0.375, 0.1297], ["Si", 0.125, 0.625, 0.1297], ["Si", 0.375, 0.875, 0.1297], ["Si", 0.625, 0.125, 0.1297], ["Si", 0.875, 0.375, 0.1297], ["Si", 0.625, 0.625, 0.1297], ["Si", 0.875, 0.875, 0.1297], ["Si", 0.9995, 0.9994, 0.0868], ["Si", 0.2472, 0.2528, 0.0868], ["Si", 0.9987, 0.5012, 0.0836], ["Si", 0.2522, 0.7484, 0.0855], ["Si", 0.498, 0.0003, 0.0857], ["Si", 0.7484, 0.2525, 0.0847], ["Si", 0.5026, 0.5002, 0.0837], ["Si", 0.7522, 0.7467, 0.0849], ["Si", 0.1274, 0.3779, 0.0403], ["Si", 0.3686, 0.1254, 0.044], ["Si", 0.1248, 0.8725, 0.0436], ["Si", 0.3779, 0.6308, 0.0393], ["Si", 0.6268, 0.3734, 0.0374], ["Si", 0.8755, 0.1255, 0.0431], ["Si", 0.6212, 0.8713, 0.0426], ["Si", 0.8759, 0.6245, 0.0371], ["Si", 0.0223, 0.2291, 0.9998], ["Si", 0.2273, 0.0169, 0.0013], ["Si", 0.9872, 0.7753, 0.9961], ["Si", 0.2748, 0.4828, 0.9975], ["Si", 0.4709, 0.2623, 0.9993], ["Si", 0.7649, 0.9774, 0.0025], ["Si", 0.5239, 0.7366, 0.9938], ["Si", 0.7297, 0.5217, 0.9917], ["O", 0.732, 0.6231, 0.845], ["Nd", 0.8556, 0.1168, 0.5342], ["O", 0.2804, 0.4796, 0.5499], ["Nd", 0.3528, 0.8835, 0.805], ["O", 0.6493, 0.045, 0.5398], ["O", 0.6256, 0.3498, 0.5681], ["O", 0.4707, 0.0458, 0.6682], ["O", 0.8579, 0.4321, 0.5671], ["O", 0.0548, 0.2012, 0.5524], ["O", 0.0747, 0.614, 0.7391], ["O", 0.1598, 0.8808, 0.5603], ["O", 0.2445, 0.5362, 0.9499], ["O", 0.2241, 0.2926, 0.9191], ["O", 0.2801, 0.9654, 0.9566], ["Nd", 0.0857, 0.8223, 0.7337], ["O", 0.1123, 0.1094, 0.9868], ["O", 0.0537, 0.4176, 0.6263], ["Nd", 0.0771, 0.4256, 0.5492], ["O", 0.8115, 0.7114, 0.6758], ["Nd", 0.1207, 0.4502, 0.6981], ["O", 0.4565, 0.4084, 0.8933], ["O", 0.6431, 0.2708, 0.6564], ["O", 0.163, 0.778, 0.8031], ["O", 0.0861, 0.0967, 0.879], ["O", 0.3008, 0.8668, 0.7319], ["Nd", 0.1931, 0.2221, 0.7842], ["Nd", 0.0071, 0.1922, 0.6468], ["O", 0.4968, 0.8239, 0.5526], ["O", 0.8306, 0.1928, 0.8865], ["Ti", 0.1649, 0.8866, 0.619], ["O", 0.6276, 0.8937, 0.6216], ["O", 0.6427, 0.3629, 0.8366], ["Nd", 0.9241, 0.0534, 0.9268], ["O", 0.6281, 0.632, 0.9833], ["O", 0.2573, 0.8973, 0.8723], ["O", 0.9484, 0.4792, 0.4818], ["Ti", 0.756, 0.3484, 0.6038], ["O", 0.4131, 0.2723, 0.6125], ["O", 0.7426, 0.4765, 0.6424], ["Nd", 0.9193, 0.5964, 0.6232], ["O", 0.1782, 0.0483, 0.6355], ["O", 0.9032, 0.0485, 0.6886], ["O", 0.0386, 0.8066, 0.6472], ["O", 0.3421, 0.4483, 0.6838], ["O", 0.8055, 0.7483, 0.4794], ["O", 0.4616, 0.9626, 0.47], ["Ti", 0.6806, 0.6437, 0.7047], ["Nd", 0.1638, 0.5644, 0.8092], ["Nd", 0.3097, 0.1044, 0.896], ["O", 0.9649, 0.2625, 0.954], ["O", 0.0475, 0.634, 0.5643], ["Nd", 0.1895, 0.0683, 0.5251], ["O", 0.9785, 0.5234, 0.8547], ["O", 0.6422, 0.6102, 0.4467], ["O", 0.5355, 0.805, 0.8388], ["O", 0.4221, 0.2674, 0.7459], ["O", 0.7721, 0.4872, 0.9431], ["O", 0.2396, 0.426, 0.7589], ["Nd", 0.5731, 0.114, 0.6103], ["O", 0.5213, 0.4437, 0.4816], ["Nd", 0.0441, 0.9218, 0.8362], ["O", 0.8886, 0.3362, 0.6924], ["Nd", 0.6458, 0.2775, 0.9067], ["Nd", 0.8138, 0.4419, 0.8023], ["O", 0.5649, 0.6741, 0.6506], ["Ti", 0.723, 0.3509, 0.6997], ["O", 0.3011, 0.792, 0.626], ["O", 0.9124, 0.8732, 0.7776], ["O", 0.6224, 0.1242, 0.4443], ["O", 0.0428, 0.7429, 0.9488], ["O", 0.4396, 0.5476, 0.7815], ["O", 0.8423, 0.8698, 0.8813], ["Nd", 0.449, 0.8449, 0.6805], ["Nd", 0.8339, 0.9025, 0.6425], ["O", 0.0851, 0.0402, 0.7787], ["Nd", 0.4181, 0.3345, 0.5363], ["Nd", 0.7224, 0.8, 0.7919], ["Nd", 0.8677, 0.6444, 0.8986], ["O", 0.1387, 0.1126, 0.4477], ["O", 0.1414, 0.2377, 0.7048], ["Nd", 0.8791, 0.105, 0.7592], ["O", 0.484, 0.789, 0.9467], ["O", 0.6046, 0.7749, 0.7294], ["Nd", 0.0246, 0.3056, 0.8794], ["O", 0.9786, 0.288, 0.8014], ["O", 0.5902, 0.477, 0.7074], ["Ti", 0.5079, 0.9721, 0.5259], ["O", 0.3805, 0.3796, 0.99], ["O", 0.7689, 0.7019, 0.5786], ["O", 0.7199, 0.2794, 0.7528], ["O", 0.2838, 0.2539, 0.4842], ["Nd", 0.623, 0.9215, 0.8947], ["O", 0.5139, 0.5965, 0.5746], ["O", 0.7631, 0.5951, 0.7531], ["Nd", 0.3336, 0.193, 0.6747], ["Nd", 0.5082, 0.4662, 0.6357], ["Ti", 0.6072, 0.7344, 0.594], ["Nd", 0.311, 0.6927, 0.5542], ["Nd", 0.9518, 0.7934, 0.5309], ["O", 0.5006, 0.1986, 0.9545], ["Nd", 0.269, 0.7565, 0.9254], ["O", 0.4004, 0.0826, 0.5496], ["O", 0.3493, 0.0976, 0.817], ["O", 0.8128, 0.1867, 0.6034], ["Ti", 0.4033, 0.4349, 0.7401], ["O", 0.9868, 0.9834, 0.486], ["O", 0.9032, 0.9494, 0.5749], ["Nd", 0.7368, 0.4804, 0.509], ["O", 0.7183, 0.0235, 0.9556], ["O", 0.6932, 0.0231, 0.7882], ["O", 0.8798, 0.8827, 0.9861], ["O", 0.7699, 0.2795, 0.4814], ["Nd", 0.5215, 0.5669, 0.8461], ["O", 0.1147, 0.6235, 0.4492], ["O", 0.5487, 0.104, 0.8746], ["O", 0.2149, 0.3777, 0.8452], ["Nd", 0.5617, 0.1804, 0.8011], ["O", 0.3046, 0.604, 0.8706], ["O", 0.2703, 0.7656, 0.4863], ["Ti", 0.295, 0.432, 0.8975]]}, "definitions": "The barrier for holes is the channel's valence edge less the insulator's, and that for electrons is the insulator's conduction edge less the channel's. By our own rule, the glass's valence edge passes over one filled level for every 20 anions, which in oxides usually puts it 0.2 to 0.7 eV under the highest, and with nitrogen can put it further. Its conduction edge passes over up to as many empty levels that are spread over fewer than ten atoms.", "run_times": ["r²SCAN and HSE06 on the channel's crystal in our DFT code (8 atoms): 26 s on 16 vCPUs (Intel Xeon).", "melt, quench and vibrations of the glass with PET-MAD, 6 runs (91 atoms): 1,977 to 2,054 s each on 4 vCPUs (AMD EPYC).", "r²SCAN relaxation of the glass in our DFT code, 6 runs (91 atoms): 174 to 1,170 s each on 16 vCPUs (AMD EPYC, Intel Xeon).", "levels of the glass in our DFT code, once with HSE06 and twice with dielectric-dependent PBE0, 6 runs (91 atoms): 289 to 610 s each on 16 vCPUs (AMD EPYC, Intel Xeon).", "melt and quench of the insulator on the channel with PET-MAD, 10 runs (208 atoms): 510 to 1,373 s each on 16 vCPUs (AMD EPYC, Intel Xeon).", "r²SCAN relaxation of the stack in our DFT code, 10 runs (208 atoms): 212 to 313 s each on 16 vCPUs (AMD EPYC, Intel Xeon)."]}